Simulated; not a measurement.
{"formula": "Sc5CoCu4", "space_group": "P4/mmm", "property": "plasma frequency and Fermi velocity", "method": {"name": "r²SCAN", "program": "The DFT code and BoltzTraP2 26.3.1", "known_error": "In our tests on 28 metals, its plasma frequencies missed the measured ones by 13% in the median and were mostly too high, most of all in the magnets Fe and FeSn, at 1.7 and 2.6 times the measured."}, "notes": ["BoltzTraP2 interpolated the bands from 462 irreducible k-points. The sums over the Fermi surface are at 300 K, without spin–orbit coupling. The plasma frequency is Drude's, unscreened. All electrons are taken to have one mean free path λ, which isn't calculated. Correlations that make electrons heavier are left out.", "These are the figures of the magnetic order that is given, and can change much with that order.", "The remaining notes are on the crystal's structure and ground state.", "r²SCAN puts the magnetic metals Cr, Fe and Co too low in energy beside many of their compounds, so one that has been made can seem unstable, most of all where that element is among its competing phases.", "r²SCAN can give a metal moments that are too large, or that the real one lacks, and can choose the wrong order."], "structure": {"cell": {"a": 3.212, "c": 16.18}, "sites": [["Sc", "1a", 0, 0, 0], ["Sc", "2g", 0, 0, 0.2015], ["Sc", "2g", 0, 0, 0.4056], ["Co", "1d", 0.5, 0.5, 0.5], ["Cu", "2h", 0.5, 0.5, 0.1002], ["Cu", "2h", 0.5, 0.5, 0.3035]], "relaxed_in": "r²SCAN", "starting_structure": "a calculated one from the Alexandria database"}, "values": {"plasma_frequency_eV": 4.31, "rms_fermi_velocity_1e5_m_per_s": 4.48, "resistivity_times_mean_free_path_1e-16_ohm_m2": 12.7, "lowest_plasma_frequency_eV": 2.44, "highest_plasma_frequency_eV": 4.99, "resistivity_times_mean_free_path_along_best_axis_1e-16_ohm_m2": 9.69, "resistivity_times_mean_free_path_along_worst_axis_1e-16_ohm_m2": 32.6}, "ground_state": {"method": "r²SCAN", "program": "dft", "energy_above_hull_meV_per_atom": 1, "magnetic_order": "antiferromagnetic"}, "notes_on_the_results": {"notes": ["The plasma frequency is 4.99 eV in the ab plane and 2.44 along c, with a root mean square of 4.31. On their own k-mesh, these sums have 0.59 states per eV and atom at the Fermi level.", "The resistivity times λ is 9.69 × 10⁻¹⁶ Ω m² in the ab plane and 32.6 along c, with a harmonic mean of 12.7."]}, "run_times": {"this_property": ["r²SCAN single point with band energies, 11 runs (20 atoms, 256 k-points, spin-polarised): from 38 s (bands at 36 k-points) to 1.9 min (bands at 160 k-points) on 16 vCPUs (AMD EPYC), summing to 15 min.", "BoltzTraP2, band interpolation and Boltzmann transport, 4 runs (20 atoms, 34 bands): from 6 s (100 irreducible k-points) to 12 s (462 irreducible k-points) on 4 vCPUs (AMD EPYC), summing to 37 s.", "Together these used 4.2 vCPU-hours."]}}